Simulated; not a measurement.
{"property": "XPS core-level shifts at a defect", "host": "wurtzite ZnO", "formula": "ZnO", "space_group": "P6_3mc", "defect": "Cu on a site of Zn next to an interstitial H", "symbol": "Cu_Zn–H_i(0)", "charge": 0, "series": ["Core-level shifts of the host's atoms around a guest on a site of Zn next to an interstitial H in wurtzite ZnO"], "method": "Every value is calculated by DFT, and not measured, in the plane-wave PAW program VASP 6.6.1. The cell has 140 sites, on a lattice from r²SCAN in our DFT code, with one mean-value k-point, a cutoff of 410 eV, a finer grid for the density than usual and the PAW files Cu, H, O and Zn. The start is the lowest state of this charge in an earlier search of many sites, shapes and spins, in r²SCAN and HSE06. Its relaxation is in the meta-GGA r²SCAN, as a closed shell. That state's bonds, charges and core levels are used to choose at most three atoms, within 5.5 Å of the defect. On that structure, r²SCAN, the screened hybrid HSE06 and the GGA PBEsol give each one's binding energy as the difference of two total energies (ΔSCF), without and with a whole core hole. Its electron leaves the cell, the valence electrons relax, and the atoms and the other core electrons are held. The hole has no spin, and there is no spin–orbit coupling. Such an energy holds a constant of the PAW file, so only its shift is given, from a reference in the same supercell. Our own code aligns each cell with the perfect one by its far atoms' core levels, and takes out the potential of a charged defect's images, as Kumagai and Oba's point charges (Phys. Rev. B 89, 195205) in the crystal's calculated static permittivity. Bader charges are from critic2, with the smooth valence density summed in the whole density's basins, so they can differ from all-electron ones. The warm-ups start from neutral atoms' density, which in a charged cell draws a harmless warning from VASP's mixer (BRMIX).", "definitions": "A positive shift is to a higher binding energy. It's that between two peaks of one sample, with one Fermi level, in the limit of few defects. A defect that moves the Fermi level also moves all the peaks together, which isn't counted. A charged defect's own potential is counted, with no screening by free carriers or by a nearby defect of the other sign. The initial-state part is from the Kohn–Sham core level in the ground state, and the screening part is the rest, which is negative where the electrons screen the hole better than at the reference. The final state is the one that an SCF with a closed shell reached, and there are no satellites, widths or intensities. Few atoms lie beside a dilute defect, so a shift doesn't show that its peak could be seen. A small v is a vacancy.", "lab_check": "This method missed its lab check, whose mark was a mean miss of 25%. On 36 shifts of a host's atom with one or two known bonds changed, r²SCAN's mean miss was 0.63 eV, or 56% of the measured shifts' mean size (59% in HSE06 and 52% in PBEsol). Of the 34 that were measured at 0.3 eV or more, it gave 33 the right sign and 1 almost no shift, but it gave the smaller shift of Si–H in silicon the wrong sign. All are lines of O, C, Si, Ge or As, so no metal's line was checked, and none was measured at a lone defect in a bulk crystal. They are of the same bond at a surface, at an interface or in a film, where its strain, screening and charge differ. Our shift was too large in 13 of the 14 where our defect was charged (mostly O–H), and too small in 15 of the 22 where it was neutral. On 6 shifts between two forms of a guest, mostly in heavily doped or implanted samples, r²SCAN's mean miss was 2.55 eV (89%), with every sign right. Most of that miss is from two shifts in SiO₂ between forms of opposite charge, which it made about 2.5 times too large.", "known_error": "In our tests in r²SCAN, a cell about twice as large moved 35 shifts at 16 charged defects by a mean 0.02 eV (1.5% of their mean size) and at most 0.08, and 12 shifts at 6 neutral ones by a mean 0.04 eV (6%) and at most 0.15, at a deep defect in silicon. A cutoff of 600 eV with harder PAW files for the light elements moved 20 shifts by a mean 0.01 eV (0.7%). Like atoms' core levels in the perfect cells differ by up to 0.04 eV, and mostly by under 0.01, so a shift of under 0.1 eV means little. Searching 61 defects again, with three times the random moves, found a lower state at 7 of their 183 stable charges (4%).", "notes": ["Cu's own line isn't given, as no lone form of Cu was calculated as its reference.", "H has no core level."], "lines": [{"line": "O 1s", "atom": "O3", "which": "an O that is bonded to H, and is on or near a site of its own, 1.0 Å from the nearest part of the defect", "neighbours_in_r²SCAN": "1 H at 0.99 Å and 3 Zn at 2.03 to 2.04 Å", "Bader_charge_in_r²SCAN_e": -1.28, "against": "the line of O in the perfect crystal", "shift_eV": {"r²SCAN": 1.63, "HSE06": 1.74, "PBEsol": 1.46}, "agreement_between_methods": "The three methods agree on the sign. They span 0.28 eV, or 17% of their mean size.", "parts_in_r²SCAN_eV": {"initial_state": 1.17, "screening": 0.46}, "alignment_and_images_included_in_r²SCAN_eV": 0.04, "reference_sites_in_r²SCAN": [{"neighbours": "4 Zn at 1.97 to 1.98 Å", "Bader_charge_e": -1.27}]}, {"line": "Zn 2p", "atom": "Zn10", "which": "the Zn whose bonds the defect changes most, or one of several such, which is on or near a site of its own, 2.7 Å from the nearest part of the defect", "neighbours_in_r²SCAN": "4 O at 1.96 to 1.99 Å and 1 Cu at 2.67 Å", "Bader_charge_in_r²SCAN_e": 1.26, "against": "the line of Zn in the perfect crystal", "shift_eV": {"r²SCAN": -0.01, "HSE06": -0.04, "PBEsol": 0.0}, "agreement_between_methods": "The three methods agree that it's within 0.1 eV of zero. They span 0.04 eV.", "parts_in_r²SCAN_eV": {"initial_state": 0.09, "screening": -0.1}, "alignment_and_images_included_in_r²SCAN_eV": 0.04, "reference_sites_in_r²SCAN": [{"neighbours": "4 O at 1.97 to 1.98 Å", "Bader_charge_e": 1.27}]}, {"line": "O 1s", "atom": "O6", "which": "of the O at and around the defect, the one with the largest negative initial-state shift, which is on or near a site of its own, 2.3 Å from the nearest part of the defect", "neighbours_in_r²SCAN": "3 Zn at 1.94 Å and 1 Cu at 2.28 Å", "Bader_charge_in_r²SCAN_e": -1.26, "against": "the line of O in the perfect crystal", "shift_eV": {"r²SCAN": -0.61, "HSE06": -0.65, "PBEsol": -0.56}, "agreement_between_methods": "The three methods agree on the sign. They span 0.09 eV, or 15% of their mean size.", "parts_in_r²SCAN_eV": {"initial_state": -0.44, "screening": -0.17}, "alignment_and_images_included_in_r²SCAN_eV": 0.04, "reference_sites_in_r²SCAN": [{"neighbours": "4 Zn at 1.97 to 1.98 Å", "Bader_charge_e": -1.27}]}], "structure_in_r²SCAN": {"shape": "One Cu lies 0.81 Å from a 4-fold site of Zn, with 3 O at 1.86 to 2.28 Å, 1 H at 1.93 Å and 2 Zn at 2.67 to 2.68 Å. One H lies between the sites, with 1 O at 0.99 Å. Those two atoms are 1.93 Å apart.", "largest_force_eV_per_Å": 0.03, "triplet_above_the_closed_shell_at_this_structure_and_k_point_eV": 1.59, "nearest_and_most_shifted_atoms": {"columns": "atom, x, y and z (Å from the defect's middle), Bader charge (e), and initial-state shift (eV; O 1s and Zn 2p) from its own site in the perfect crystal, or for one of the defect's own atoms from its reference", "rows": ["Cu1 0.836 0.486 0.022 +0.62 –", "H2 -0.836 -0.485 -0.022 +0.57 –", "O3 -1.624 -0.937 -0.410 -1.28 +1.17", "O4 1.929 -0.961 -0.396 -1.23 +0.03", "O5 0.133 2.157 -0.398 -1.23 +0.03", "O6 0.157 0.094 2.160 -1.26 -0.44", "Zn7 -1.479 -2.839 0.283 +1.28 +0.25", "Zn8 -3.194 0.145 0.278 +1.28 +0.25", "Zn9 -1.454 -0.841 -2.440 +1.28 +0.27", "Zn10 3.470 0.106 0.257 +1.26 +0.09", "Zn11 1.824 2.964 0.260 +1.26 +0.09", "Zn12 1.786 -0.846 -2.361 +1.27 +0.02", "Zn13 0.157 1.978 -2.364 +1.27 +0.02", "Zn14 -1.425 -0.816 2.814 +1.27 -0.08", "O15 3.421 1.982 -0.382 -1.27 +0.03", "O16 0.161 0.098 -2.994 -1.27 +0.11", "Zn17 1.745 -0.820 2.804 +1.27 -0.13", "Zn18 0.155 1.928 2.802 +1.27 -0.13", "O19 0.156 -3.660 -0.387 -1.27 +0.11"]}, "primitive_cell_Å": ["3.2354 0.0000 0.0000", "-1.6177 2.8020 0.0000", "0.0000 0.0000 5.2115"], "supercell_matrix": [[2, 4, -1], [1, -3, -1], [-4, -3, -1]], "nearest_image_Å": 12.4}, "run_times": ["r²SCAN relaxation in VASP, with core levels and a triplet's single point (141 atoms): 2,522 s on 16 vCPUs (Intel Xeon).", "r²SCAN relaxation of the perfect cell in VASP, with core levels (140 atoms): 606 s on 16 vCPUs (AMD EPYC).", "r²SCAN single point in VASP, and its Bader charges in critic2, 2 runs (140 to 141 atoms): 525 to 1,173 s each on 16 vCPUs (AMD EPYC).", "r²SCAN single points without a core hole and with each, in VASP, from a semilocal warm-up, 3 runs (140 to 141 atoms): 648 to 2,225 s each on 16 vCPUs (AMD EPYC).", "HSE06 single point without a core hole, in VASP, from a semilocal warm-up, 2 runs (140 to 141 atoms): 999 to 2,372 s each on 16 vCPUs (AMD EPYC, Intel Xeon).", "HSE06 single point with a core hole, in VASP, from a semilocal warm-up, 5 runs (140 to 141 atoms): 1,057 to 2,788 s each on 16 vCPUs (AMD EPYC, Intel Xeon).", "PBEsol single points without a core hole and with each, in VASP, from a semilocal warm-up, 3 runs (140 to 141 atoms): 512 to 2,806 s each on 16 vCPUs (AMD EPYC).", "PBEsol single point without a core hole, in VASP, from a semilocal warm-up (140 atoms): 241 s on 16 vCPUs (AMD EPYC)."]}